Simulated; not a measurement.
{"formula": "MgPd2F8", "space_group": "C2/m", "property": "relaxed structure and formation energy", "method": {"name": "r²SCAN", "program": "dft", "known_error": "On oxides and halides in our tests, it missed measured formation enthalpies by 0.07 eV per atom and volumes by 1% on average. Its competing phases and elements may have used any of our builds. Put on one zero, their energies agreed within 0.13 meV per atom in nine of ten, but about one magnetic run in fifty ended in another state."}, "notes": ["A learned potential took the relaxation's first steps, and DFT finished it. No distortion of lower symmetry was looked for, except any that an order of spins or orbitals brings, so the crystal may be unstable against one.", "The hull is built from a list of measured and predicted phases of these elements, in the same method. Most of those were relaxed by a learned potential and then loosely by DFT, which in a few left the potential's cell as it was.", "In our tests the cohesive energies of 22 transition metals missed by 0.4 eV per atom on average, and a compound carries its elements' errors in proportion.", "A label such as F1 counts that element's sites, in the structure's order.", "The formation energy is relative to hcp Mg, fcc Pd (ferromagnetic in r²SCAN, unlike the real metal; the moments lower that metal by about 10 meV per Pd atom) and F₂ molecules.", "Our list of phases has no other structure of this formula, so none was compared.", "Its gap is called direct or indirect in the zone of the magnetic cell, which is twice as large as the crystal's primitive cell and folds its bands.", "r²SCAN can choose the wrong magnetic order, or give one to a crystal that really has none."], "caution": "Some of these results are doubtful; see the notes after them.", "values": {"formation_energy_eV_per_atom": -2.045, "energy_above_hull_meV_per_atom": 79, "cohesive_energy_eV_per_atom": 3.59, "band_gap_eV": 1.27, "gap_is_direct": false, "least_direct_gap_eV": 1.34, "density_g_per_cm3": 4.77, "volume_Å3_per_atom": 12.32, "magnetic_order": "antiferromagnetic", "kind_of_order_is_decided_in_this_method": false, "net_moment_μB_per_formula_unit": 0.0, "dimensions_of_bonding": 3, "is_polar": false, "nearest_neighbours_Å": {"Pd–F": 1.92, "Mg–F": 1.95}, "neighbours": {"Mg": "6 F (2 at 1.95 and 4 at 2.02 Å) [MgF₆ octahedron, angles 86 to 94°]", "Pd": "6 F (4 at 1.92 to 1.99 and 2 at 2.26 to 2.31 Å)", "F1": "1 Pd at 1.92 Å and 1 Mg at 1.95 Å", "F2": "3 Pd (1 at 1.99, 1 at 2.26 and 1 at 2.31 Å)", "F3": "1 Pd at 1.93 Å and 1 Mg at 2.02 Å"}, "shortest_distances_of_other_pairs_Å": {"Pd–Pd": 3.08, "Mg–Pd": 3.65}, "lowest_mixture_of_other_formulas": [{"formula": "PdF3", "space_group": "R-3", "share_of_atoms": 0.727, "formation_energy_eV_per_atom": -1.483, "structure_is_from": "our own calculations"}, {"formula": "MgF2", "space_group": "P4_2/mnm", "share_of_atoms": 0.273, "formation_energy_eV_per_atom": -3.835, "structure_is_from": "the Materials Project"}], "energy_above_that_mixture_meV_per_atom": 79}, "structure": {"cell": {"a": 9.028, "b": 6.631, "c": 4.541, "beta": 94.04}, "sites": [["Mg", "2a", 0, 0, 0], ["Pd", "4i", 0.3753, 0, 0.7499], ["F", "4i", 0.1622, 0, 0.7381], ["F", "4i", 0.404, 0, 0.2487], ["F", "8j", 0.1187, 0.2086, 0.2379]], "relaxed_in": "r²SCAN", "before_relaxation": {"source": "a calculated one from the Alexandria database", "space_group": "C2/m", "cell": {"a": 9.274, "b": 6.743, "c": 4.564, "beta": 92.12}, "sites": [["Mg", "2a", 0, 0, 0], ["Pd", "4i", 0.3788, 0, 0.7554], ["F", "4i", 0.1683, 0, 0.7404], ["F", "4i", 0.4029, 0, 0.2537], ["F", "8j", 0.1143, 0.2085, 0.2361]]}}, "notes_on_the_results": {"notes": ["Through its 6 F, Mg shares corners with 6 Pd. Through its 6 F, Pd shares edges with 2 Pd, and corners with 3 Mg and 2 Pd (Pd–F–Pd 167°).", "The magnetic order is undecided, since a start with parallel spins from this structure ends lower.", "Relaxed from the crystal's structure, a start with parallel spins ends as low or lower, so the magnetic order is in doubt.", "Without a U, the gap in r²SCAN of a compound with moments on an open d shell can be several times too narrow."]}, "run_times": {"relaxation_and_ground_state": ["The learned potential PET-MAD, first guess at the structure, which DFT may not use (11 atoms): 14 s on 4 vCPUs (Intel Xeon).", "r²SCAN single point, 4 runs (11 atoms): from 8 s (64 k-points, spin-polarised) to 11 s (224 k-points, light settings) on 4 vCPUs (AMD EPYC), summing to 36 s.", "r²SCAN single point, 7 runs: from 7 s (11 atoms, 200 k-points, spin-polarised, light settings) to 13 s (22 atoms, 112 k-points, spin-polarised, light settings) on 16 vCPUs (AMD EPYC), summing to 74 s.", "r²SCAN relaxation, 2 runs (11 atoms, 288 k-points, spin-polarised, 7 steps): 19 to 24 s each on 16 vCPUs (AMD EPYC).", "r²SCAN single point, 13 runs (spin-polarised): from 6 s (22 atoms, 100 k-points, light settings) to 28 s (22 atoms, 140 k-points) on 16 vCPUs (AMD EPYC), summing to 3.5 min.", "r²SCAN single point, 5 runs (11 atoms): from 10 s (224 k-points, light settings) to 11 s (240 k-points, light settings) on 4 vCPUs (AMD EPYC), summing to 52 s.", "r²SCAN relaxation, 10 runs: from 10 s (11 atoms, 147 k-points, spin-polarised, 2 steps) to 2.0 min (22 atoms, 168 k-points, spin-polarised, 18 steps) on 16 vCPUs (AMD EPYC), summing to 4.8 min.", "r²SCAN single point with band energies, 3 runs (22 atoms, 168 k-points, spin-polarised): from 23 s (bands at 45 k-points) to 34 s (bands at 151 k-points) on 16 vCPUs (AMD EPYC), summing to 90 s.", "Together these used 3.3 vCPU-hours."]}}